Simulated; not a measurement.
{"formula": "CsLiHfS3", "space_group": "Cmcm", "property": "band gap", "method": {"name": "HSE06, without phonons or spin–orbit coupling, but for the values that name the coupling", "program": "dft", "known_error": "In our tests on 150 semiconductors to which it gave 1 to 4 eV, HSE06 missed the measured gap by 0.3 eV on average, and was up to about 1 eV too narrow in ionic ones."}, "notes": ["The change that spin–orbit coupling makes to the gap is from HSE06 made self-consistent with it.", "Coordinates of k are in the reciprocal axes of the conventional cell."], "structure": {"cell": {"a": 3.809, "b": 15.281, "c": 10.012}, "sites": [["Cs", "4c", 0, 0.2626, 0.25], ["Li", "4c", 0, 0.5424, 0.25], ["Hf", "4a", 0, 0, 0], ["S", "4c", 0, 0.9558, 0.25], ["S", "8f", 0, 0.3899, 0.542]], "relaxed_in": "r²SCAN", "starting_structure": "a calculated one, made by putting other elements into a structure from the Materials Project or the Crystallography Open Database and relaxing it with the learned potential PET-OMat"}, "values": {"band_gap_eV": 2.5, "gap_type": "indirect", "valence_top_at": "Γ", "conduction_bottom_at": "zone-boundary point k = (0.5, 0.5, 0)", "least_direct_gap_eV": 2.67, "least_direct_gap_at": "zone-boundary point k = (0, 1, 0)", "band_gap_with_spin_orbit_eV": 2.46, "least_direct_gap_with_spin_orbit_eV": 2.64}, "ground_state": {"method": "r²SCAN", "program": "dft", "energy_above_hull_meV_per_atom": 14, "band_gap_eV": 1.94, "band_gap_with_spin_orbit_eV": 1.91, "magnetic_order": "none"}, "run_times": {"this_property": ["HSE06 single point with band energies, 2 runs (12 atoms): 16 s (48 k-points, bands at 4 k-points) and 16 s (20 k-points, bands at 2 k-points) on 16 vCPUs.", "HSE06+SOC single point with band energies (12 atoms, 20 k-points, bands at 2 k-points): 42 s on 16 vCPUs (AMD EPYC).", "Together these used 20 vCPU-minutes."]}}